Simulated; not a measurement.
{"formula": "AgInO2", "space_group": "P6_3/mmc", "property": "surface energy and band edges", "of": {"face": "(2 1 -3 0)", "termination": "AgO2, with 2 In at 0.36 Å beneath it as cut"}, "method": {"name": "r²SCAN on a slab, with HSE06 for the band edges that are marked so", "program": "dft", "known_error": "In our tests on ten faces, ionisation energies were on average 0.4 eV off in HSE06 and 0.8 in r²SCAN, and up to 1.1 and 1.7 too low (MgO), and seven faces' affinities 0.3 and 0.4 eV off on average, and up to 0.9 and 1.2; the surface energy is untested."}, "notes": ["The cut breaks 10.9 In–O (2.18 Å) bonds per nm², for the two new faces together.", "The slab is bare and stoichiometric. A learned potential (PET-OMat) chose its cut and starting positions, from which r²SCAN relaxed it, with its middle held. A reconstruction may have been missed.", "The remaining notes are on the crystal's structure and ground state.", "r²SCAN puts Cu's and Ag's filled d levels too high, so such a compound's gap is typically 0.8 to 1.5 eV too narrow, and can close."], "structure": {"cell": {"a": 3.284, "c": 12.636}, "sites": [["Ag", "2c", "1/3", "2/3", 0.25], ["In", "2a", 0, 0, 0], ["O", "4f", "1/3", "2/3", 0.0851]], "relaxed_in": "r²SCAN", "starting_structure": "a calculated one from the Open Quantum Materials Database", "slab": {"atoms": 120, "thickness_A": 16.1, "surface_cell": {"a": 8.69, "b": 12.64, "gamma": 90.0}}}, "values": {"surface_energy_J_per_m2": 0.99, "ionisation_energy_eV": 5.34, "electron_affinity_eV": 4.58, "ionisation_energy_hse06_eV": 5.92, "electron_affinity_hse06_eV": 4.27, "gap_at_face_eV": 0.75, "tensile_surface_stress_averaged_over_directions_N_per_m": 0.5, "outer_atoms_move_out_from_slab_middle_A": {"Ag": -0.22, "O": 0.01}}, "ground_state": {"method": "r²SCAN", "program": "dft", "energy_above_hull_meV_per_atom": 0, "magnetic_order": "none"}, "run_times": {"this_property": ["The learned potential PET-OMat, first guess at the structure, which DFT may not use (8 atoms): 10 s on 4 vCPUs (AMD EPYC).", "The learned potential PET-OMat, screening and relaxations of candidate slabs, 3 runs (at most 128 atoms): from 38 s (1 face) to 7.5 min (13 faces) on 16 vCPUs (AMD EPYC), summing to 8.8 min.", "r²SCAN relaxation in a fixed cell, 6 runs (cell with vacuum): from 21 s (32 atoms, 14 k-points, 5 steps) to 83 s (120 atoms, 6 k-points, 4 steps) on 16 vCPUs (AMD EPYC), summing to 4.0 min.", "r²SCAN single point, 7 runs (cell with vacuum): from 19 s (80 atoms, 4 k-points) to 90 s (120 atoms, 12 k-points) on 16 vCPUs, summing to 4.4 min.", "r²SCAN single point, 5 runs: from 9 s (8 atoms, 384 k-points) to 38 s (56 atoms, 6 k-points, cell with vacuum) on 4 vCPUs (AMD EPYC), summing to 1.9 min.", "r²SCAN single point with band energies, 3 runs (cell with vacuum): from 39 s (48 atoms, 27 k-points, bands at 23 k-points) to 2.8 min (120 atoms, 12 k-points, bands at 14 k-points) on 16 vCPUs (AMD EPYC), summing to 4.7 min.", "r²SCAN single point with band energies, 2 runs (8 atoms, bands at 1 k-point): 6 s (192 k-points) and 6 s (243 k-points) on 4 vCPUs (AMD EPYC).", "HSE06 single point with band energies (8 atoms, 192 k-points, bands at 3 k-points): 19 s on 16 vCPUs (AMD EPYC).", "HSE06 single point, 3 runs (cell with vacuum): from 61 s (32 atoms, 10 k-points) to 3.4 min (80 atoms, 4 k-points) on 16 vCPUs (AMD EPYC), summing to 6.6 min.", "Together these used 7.8 vCPU-hours.", "These runs were for 3 cuts of its faces together."]}}